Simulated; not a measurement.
{"formula": "CdCr2Se4", "space_group": "Fd-3m", "property": "the electronic and static permittivities, Born charges and optical vibrations at Γ", "method": {"name": "the dielectric response, starting from the crystal as relaxed in r²SCAN+rVV10", "program": "our DFT code", "run_in": "r²SCAN+rVV10, with HSE06's ε∞", "as_run": ["Our DFT code calculated the vibrations at Γ and the Born charges in r²SCAN+rVV10, from the forces and the Berry phases with atoms moved, for the relaxed crystal, in its magnetic order. Perturbation theory here doesn't take that functional with spin, so the electronic permittivity is HSE06's, on the same structure. In our tests HSE06's electronic permittivity was 5% below the measured one in MnO, and 7 to 25% below PBEsol+U's in four oxides."], "by_quantity": ["birefringence: HSE06, on the structure from r²SCAN+rVV10, of the electrons alone, at long wavelengths; in size", "electronic permittivity: HSE06, on the structure from r²SCAN+rVV10", "refractive index: HSE06, on the structure from r²SCAN+rVV10, of the electrons alone, at long wavelengths"], "in_general": "Perturbation theory gives the electronic permittivity and, except in most magnets, the Born charges. Where it can't take the ground state's functional, another stands in. Harmonic vibrations give the ions' part. Against measurements, r²SCAN's electronic permittivity was typically 5% off (HSE06's 2%), at worst 31% high or 66% low, and the top frequency 3%. Across 120 crystals, r²SCAN's static permittivity was typically 4% off below 20, and 21% above. Our DFT code gives the electrons' response and force constants. A repeat uses VASP. Our own scripts take slopes where runs give only forces or Berry phases, impose symmetry and sum rules, find the modes, and apply Gonze and Lee's formulas."}, "notes": ["Our DFT code calculated the vibrations at Γ and the Born charges in r²SCAN+rVV10, from the forces and the Berry phases with atoms moved, for the relaxed crystal, in its magnetic order. Perturbation theory here doesn't take that functional with spin, so the electronic permittivity is HSE06's, on the same structure. In our tests HSE06's electronic permittivity was 5% below the measured one in MnO, and 7 to 25% below PBEsol+U's in four oxides."], "values": {"electronic_permittivity": "8.75 (in HSE06, on the structure from r²SCAN+rVV10)", "static_permittivity": 11.2, "refractive_index": "2.958 (in HSE06, on the structure from r²SCAN+rVV10)", "birefringence": "0 (in HSE06, on the structure from r²SCAN+rVV10)", "lowest_optical_vibration_at_Γ_in_cm⁻¹": "80 (in r²SCAN+rVV10)", "highest_vibration_at_Γ_without_the_longitudinal_shift_in_cm⁻¹": "295 (in r²SCAN+rVV10)", "highest_vibration_at_Γ_with_the_longitudinal_shift_in_cm⁻¹": 295}, "structure": {"origin_choice": 2, "cell": {"a": 10.761}, "sites": [["Cd", "8a", 0.125, 0.125, 0.125], ["Cr", "16d", 0.5, 0.5, 0.5], ["Se", "32e", 0.2644, 0.2644, 0.2644]], "relaxed_in": "r²SCAN+rVV10", "starting_structure": "a measured one from the Crystallography Open Database"}, "notes_on_the_results": {"notes": ["Electronic permittivity ε∞, with the ions held: 8.75. Well below the gap and above the vibrations, the mean gives a refractive index of 2.958.", "Born charges in e, as means over directions: Cd +2.29, Cr +2.01 (principal values +1.22, +1.22 and +3.58), Se −1.58.", "Static permittivity, with the ions free and the cell held: 11.2. Of the 2.46 that the ions add to the mean, 1.44 comes from the vibration at 261 cm⁻¹ (kinetic energy 77% Cr and 23% Se), 0.70 from that at 80 cm⁻¹ (48% Cd, 40% Se and 12% Cr) and 0.24 from that at 190 cm⁻¹ (53% Se, 30% Cd and 17% Cr). The polar vibrations' mean frequency, weighted by what each adds and taken over inverse squares, is 133 cm⁻¹.", "Optical vibrations at Γ, without the longitudinal shift, in cm⁻¹: 80* (×3), 84 (×3), 89 (×3), 139 (×3), 145 (×2), 151 (×2), 167 (×3), 190* (×3), 217, 218 (×3), 233 (×2), 235, 242 (×3), 261* (×3), 287* (×3), 295. Those marked * are infrared-active. The lowest one's kinetic energy is 48% Cd, 40% Se and 12% Cr, and the highest one's 91% Cr. With the field that a long polar wave brings, the polar vibrations reach 292 cm⁻¹ at most, so the highest frequency is still the 295 of one that isn't polar.", "For comparison, the crystal was relaxed again and calculated wholly in PBEsol, with a U of 2.8 eV on Cr, without dispersion forces. Its volume there is the same. That gives a mean electronic permittivity of 11.93 and a static one of 13.8, with the lowest vibration at 77 cm⁻¹."]}, "run_times": {"this_calculation": ["Our DFT code, r²SCAN+rVV10 finite-difference Γ-point phonons with their ground state (14 atoms, 4×4×4 k-mesh, spin-polarised): 2.1 min on 16 vCPUs (AMD EPYC).", "Our DFT code, r²SCAN+rVV10 single point with Berry-phase polarisation, 5 runs (14 atoms, 5×5×5 k-mesh, spin-polarised): 53 s to 3.1 min each on 16 vCPUs, summing to 9.6 min.", "Our DFT code, HSE06 single point (14 atoms, 3×3×3 k-mesh, spin-polarised): 62 s on 16 vCPUs (AMD EPYC).", "Our DFT code, HSE06 DFPT permittivity and Born charges with their ground state (14 atoms, 3×3×3 k-mesh, 6×6×6 k-mesh for the field's response in a reduced basis, 2×2×2 k-mesh for the exact exchange in that response, spin-polarised): 16 min on 32 vCPUs (AMD EPYC).", "Our DFT code, PBEsol+U single point, 14 runs (14 atoms, spin-polarised): from 9 s (16 k-points, light settings) to 38 s (128 k-points) on 4 vCPUs (Intel Xeon), summing to 5.6 min.", "Our DFT code, PBEsol+U search for the lowest filling of the orbitals, 2 runs (14 atoms, 2×2×2 k-mesh, spin-polarised, light settings): 12 to 16 s each on 4 vCPUs (Intel Xeon).", "Our DFT code, PBEsol+U relaxation (14 atoms, 4×4×4 k-mesh, spin-polarised, 4 steps): 1.7 min on 4 vCPUs (Intel Xeon).", "Our DFT code, PBEsol+U single point with band energies, 2 runs (14 atoms, 5×5×5 k-mesh, spin-polarised): 85 s (bands at 19 k-points) and 96 s (bands at 33 k-points) on 4 vCPUs (Intel Xeon).", "Our DFT code, PBEsol+U DFPT Γ-point phonons, permittivity and Born charges with their ground state (14 atoms, 5×5×5 k-mesh, 10×10×10 k-mesh for the field's response in a reduced basis, spin-polarised): 5.1 min on 32 vCPUs (AMD EPYC).", "Together these used 16 vCPU-hours."]}}